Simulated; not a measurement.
{"formula": "MgF2", "space_group": "P4_2/mnm", "property": "core-level shift in X-ray photoemission", "of": {"line": "Mg 2p", "reference": "magnesium, in space group 194"}, "method": {"name": "r²SCAN without spin–orbit coupling, with a core electron taken out of one atom in a supercell of 48 atoms, and the valence electrons relaxed (ΔSCF). Our own script subtracts the reference crystal's result", "program": "VASP 6.6.1, with our DFT code and pydefect 0.10.1 for a charged supercell's images", "known_error": "Our only tests on halides were five lines of Cl, Br and I, whose shifts lay from 0.3 eV below rough measured ones to 1.7 above them, and in oxides with a gap most shifts were about 1 eV too high."}, "notes": ["The hole leaves the supercell charged. The screening part includes a correction of +1.32 eV for its periodic images, with the electrons' permittivity of 1.9 to 2.0 that our DFT code gives in r²SCAN.", "Where Mg is bonded to oxygen or fluorine, as here, its line is less sure than usual. In our tests on oxides, a second code's shifts differed from VASP's by 0.3 to 0.5 eV.", "Counted from the valence band's top, as the known error's measurements of such crystals are too, a shift tells as much of that top as of the atom's charge. Counted from the Fermi level, as most spectra are, the line would lie higher by up to that top's real distance from the conduction band. The top is r²SCAN's, whose error differs between kinds of state, so a small shift between two crystals with unlike tops may be the functional's.", "A positive shift is a higher binding energy than the reference's. The initial-state part is from the level's depth in the ground state, and the screening part is positive where the hole is screened less well than in the reference. Satellites, vibrations and surfaces are left out.", "The level's depth is from the crystal's own cell, and the screening part from two runs of the supercell with the same settings, with the hole and without. There the hole's atom is a species of its own, and the others may have softer PAW files.", "The reference was calculated at its measured structure.", "The remaining notes are on the crystal's structure and ground state.", "The gap of a halide in r²SCAN is typically 25 to 35% too narrow, by our tests."], "structure": {"cell": {"a": 4.622, "c": 3.046}, "sites": [["Mg", "2a", 0, 0, 0], ["F", "4f", 0.303, 0.303, 0]], "relaxed_in": "r²SCAN", "starting_structure": "a calculated one from the Materials Project"}, "values": {"binding_energy_from_the_valence_band_top_eV": 47.29, "binding_energy_shift_eV": -2.21, "initial_state_part_eV": -5.7, "screening_part_eV": 3.49, "counted_from": "the valence band's top", "reference_counted_from": "the Fermi level"}, "ground_state": {"method": "r²SCAN", "program": "our DFT code", "energy_above_hull_meV_per_atom": 0, "magnetic_order": "none"}, "notes_on_the_results": {"notes": ["The remaining notes are on the crystal's structure and ground state.", "The crystal's relaxation began in space group Pnnm with 6 atoms in the primitive cell, and ended within 0.03 Å of the higher symmetry of space group P4_2/mnm."]}, "run_times": {"this_property": ["Our DFT code, r²SCAN DFPT permittivity and Born charges with their ground state (6 atoms, 128 k-points, further k-points of its own for the field's response): 8 s on 4 vCPUs (AMD EPYC).", "pydefect, image-charge correction: 2 s on 4 vCPUs (Intel Xeon).", "Its runs, timed or not, include those on its reference."]}}